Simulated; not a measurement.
{"formula": "MnSn2SbTe5", "space_group": "Cmc2_1", "property": "magnetic ground state among collinear orders", "method": {"name": "r²SCAN+rVV10", "program": "dft", "known_error": "On insulators without a U in our tests, it told rightly whether a magnet has a net moment or is an antiferromagnet in 124 of 135, missed measured ordered moments by 0.4 μB on average, and gave an order to 9 of 22 that really have none. Its competing phases and elements may have used any of our builds. Put on one zero, their energies agreed within 0.13 meV per atom in nine of ten, but about one magnetic run in fifty ended in another state."}, "notes": ["The moments are spins alone, and a site's is that within a sphere whose radius is about 0.4 of its atom's shortest bond.", "A label such as Te1 counts that element's sites, in the structure's order.", "The values with spin–orbit coupling rest on a further run, with no atom moved and the spins started along c. All the others leave it out."], "caution": "Some of these results are doubtful; see the notes after them.", "structure": {"cell": {"a": 4.241, "b": 19.151, "c": 13.777}, "sites": [["Mn", "4a", 0, 0.0342, 0], ["Sn", "4a", 0, 0.3715, 0.0975], ["Sn", "4a", 0, 0.3886, 0.752], ["Sb", "4a", 0, 0.2835, 0.435], ["Te", "4a", 0, 0.0312, 0.6711], ["Te", "4a", 0, 0.0976, 0.424], ["Te", "4a", 0, 0.1569, 0.096], ["Te", "4a", 0, 0.2344, 0.7872], ["Te", "4a", 0, 0.4272, 0.3895]], "relaxed_in": "r²SCAN+rVV10", "starting_structure": "a calculated one from the Alexandria database"}, "values": {"magnetic_order": "antiferromagnetic", "kind_of_order_is_decided_in_this_method": true, "net_moment_μB_per_formula_unit": 0.0, "site_moments_μB": {"Mn": [3.88, -3.88], "Te1": [0.07, -0.07], "Te2": [0.05, -0.05], "Te3": [0.08, -0.08]}, "with_spin_orbit": {"sizes_of_spin_moments_μB": {"Mn": 3.88}}, "without_it_on_the_same_k_points": {"sizes_of_spin_moments_μB": {"Mn": 3.87}}, "list_of_orders": [{"order": "the ground state's order (spins opposed in all of the Mn–Mn pairs at 4.26 Å, all at 6.99 Å and half at 9.79 Å)", "energy_meV_per_magnetic_atom": -18.4}, {"order": "spins opposed in all of the Mn–Mn pairs at 4.26 Å, half at 6.99 Å and half at 9.79 Å", "energy_meV_per_magnetic_atom": -13.8}, {"order": "spins opposed in all of the Mn–Mn pairs at 4.26 Å, none at 6.99 Å and half at 9.79 Å", "energy_meV_per_magnetic_atom": -7.5}, {"order": "parallel spins", "energy_meV_per_magnetic_atom": 0}]}, "ground_state": {"method": "r²SCAN+rVV10", "program": "dft", "energy_above_hull_meV_per_atom": 77}, "notes_on_the_results": {"notes": ["By their coarse meshes of k-points, the list's energies can be several meV off.", "Spins are opposed in all of the Mn–Mn pairs at 4.24 Å. The spins form alternating (112) layers, 3.5 Å apart.", "This is the lowest state found from nine collinear starts. The list's distances and energies, per Mn, are from rougher runs with fewer k-points, on the structure relaxed from parallel spins. With the two compared states relaxed and with the full k-points, this state lies 20 meV per Mn below parallel spins. The list leaves out further states, from +9.5 up.", "Calculated moments can open a gap as narrow as this crystal's in one that is really a metal, as r²SCAN's do in TaSe₂, though a real gap may also be wider."]}}